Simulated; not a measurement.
{"formula": "Ga2GeO5", "space_group": "Cmcm", "property": "point defect", "of": {"defect": "Ga on Ge's site"}, "method": {"name": "DD-RSH-CAM supercell at one k-point, with the atoms held where r²SCAN left them after a search in PBEsol, and corrected for its size", "program": "VASP 6.6.1, with our DFT code for the band gap and the permittivities, and pydefect 0.10.1 for the correction"}, "notes": ["Charges from +3 to −1 were calculated, in a supercell of 80 atoms whose images lie 9.6 Å apart. There, at one mean-value k-point, away from Γ, VASP relaxed 14 defect structures with PBEsol, and then, with r²SCAN, the best at each charge that the defect held. A relaxation stops, often at its first step in the second functional, once it is predicted to gain under 4 meV more in the first or 8 meV in the second, and that gain is counted. One that runs out of steps may have up to 50 meV left. The size correction (after Kumagai and Oba) uses a static permittivity of 10 to 36 by axis.", "This Ga has no valence electron left to give once the defect's charge is −1, so at +1 the further holes are on the host's atoms. Only the nearest neighbours are listed, so longer bonds may be left out.", "The remaining notes are on the crystal's structure and ground state.", "The gap in r²SCAN is typically 20 to 30% too narrow, by our tests."], "caution": "Some of these results are doubtful; see the notes after them.", "structure": {"cell": {"a": 3.65, "b": 9.767, "c": 9.594}, "sites": [["Ga", "8f", 0, 0.133, 0.0678], ["Ge", "4c", 0, 0.8149, 0.25], ["O", "4c", 0, 0.2566, 0.25], ["O", "8f", 0, 0.0549, 0.6157], ["O", "8f", 0, 0.3112, 0.589]], "relaxed_in": "r²SCAN", "starting_structure": "a calculated one from the Alexandria database"}, "values": {"host_band_gap_eV": 6.11, "stable_charges": [2, 1, -1], "transition_levels": [{"charges": "+2/+1", "above_valence_band_eV": 1.94, "below_conduction_band_eV": 4.17}, {"charges": "+1/-1", "above_valence_band_eV": 2.34, "below_conduction_band_eV": 3.78}]}, "ground_state": {"method": "r²SCAN", "program": "our DFT code", "energy_above_hull_meV_per_atom": 56, "magnetic_order": "none"}, "notes_on_the_results": {"notes": ["VASP then ran DD-RSH-CAM on five of the defect's structures and on the perfect cell, with the atoms held. Those are the states that were stable in r²SCAN or might become so, and the hybrid hasn't tested any other charge. The valence-band top is the perfect cell's highest level, moved by r²SCAN's step from its k-point to the true top, and the gap of 6.1 eV is DD-RSH-CAM's by our DFT code. DD-RSH-CAM's share of exact exchange falls from 100% at short range to 27% at long range, which is the inverse of the crystal's electronic permittivity, and is half way between at 0.3 Å.", "As the Fermi level rises through the gap, the defect's charge goes from +2 to +1, then −1. (+2/+1) lies 1.94 eV above the valence-band top and 4.17 eV below the conduction-band bottom. (+1/−1) lies 2.34 eV above the valence-band top and 3.78 eV below the conduction-band bottom. It takes more than one electron at once (negative U), and there the charge 0 lies 0.24 eV higher.", "Counting from the valence-band top, the study from r²SCAN's energies, in HSE06's gap of 4.5 eV, has (+2/+1) at 0.81 eV; (+1/0) unsettled at 0.98 eV; (0/−1) at 1.37 eV. That puts (+2/+1) 3.74 eV and (0/−1) 3.18 eV below HSE06's conduction-band bottom. That study's energy at a charge of 0 isn't plain r²SCAN's, whose self-interaction tends to spread a carrier. The trapped hole's energy is taken from its orbital, as calculated in the same structure without that carrier.", "At a charge of −1, it has 6 O at 1.86 to 2.06 Å, where Ge had 6 O at 1.81 to 1.98 Å. At a charge of +1, it has 6 O at 1.92 to 1.96 Å, where Ge had 6 O at 1.81 to 1.98 Å, and two O have formed a bond of 1.52 Å. At a charge of +2, with one unpaired electron and 94% of the atoms' spin on two O, it has 6 O at 1.88 to 2.11 Å, where Ge had 6 O at 1.81 to 1.98 Å, and lies 0.3 Å off the site, and 2 O atoms have moved 0.7 Å off their sites, and two O have formed a bond of 1.36 Å.", "At a charge of +2, DD-RSH-CAM leaves a force of 2.7 eV/Å, net of any in the perfect cell, on an atom, so that state might gain up to some tenths of an eV by relaxing. With self-interaction taken out, the study in r²SCAN traps a hole 1.37 eV from the valence-band top, at a charge of 0. Methods can differ by half an eV or more on such a carrier, even on one structure.", "In the study in r²SCAN, the last hole at a charge of +2 is bound hardly more deeply, if at all, than one that traps itself in the perfect crystal, which gains 0.74 eV with its self-interaction avoided. So it may belong or pass to the host, and that charge may not be stable. In our tests on nine oxides of Zn, Cd or main-group metals, DD-RSH-CAM's gap was always wider than the measured one, by 0.7 eV on average. So this gap may be too wide, and levels may lie nearer one edge or both than is given."], "on_the_method": {"known_error": "This sort of defect wasn't checked systematically, but donors' levels deeper than 0.1 eV were 0.4 eV from measured ones on average, and anion vacancies' 0.2 eV."}}, "run_times": {"this_property": ["Our DFT code, r²SCAN DFPT permittivity and Born charges with their ground state (16 atoms, 81 k-points, further k-points of its own for the field's response): 11 s on 16 vCPUs (AMD EPYC).", "Our DFT code, RPA@r²SCAN dielectric matrix at one q-point with its ground state (16 atoms, 5 k-points, 713 empty bands, 150 eV screening cutoff): 18 s on 16 vCPUs (Intel Xeon).", "Our DFT code, DD-RSH-CAM single point (16 atoms, 30 k-points): 26 s on 16 vCPUs (AMD EPYC).", "Our DFT code, DD-RSH-CAM's screened stand-in single point with band energies (16 atoms, 30 k-points, bands at 3 k-points): 50 s on 16 vCPUs (Intel Xeon).", "Our DFT code, r²SCAN single point (16 atoms, 81 k-points): 7 s on 4 vCPUs (AMD EPYC).", "Our DFT code, HSE06 single point with band energies (16 atoms, 30 k-points, bands at 3 k-points): 43 s on 16 vCPUs (AMD EPYC).", "Our DFT code, r²SCAN single point with band energies (16 atoms, 108 k-points, bands at 4 k-points): 9 s on 4 vCPUs (AMD EPYC).", "Our DFT code, r²SCAN DFPT Γ-point phonons, permittivity and Born charges with their ground state (16 atoms, 81 k-points, further k-points of its own for the field's response): 37 s on 16 vCPUs (AMD EPYC).", "pydefect, finite-size charge corrections, 24 runs: 2 to 4 s each on 4 vCPUs (AMD EPYC), summing to 81 s.", "Its runs, timed or not, include those on the perfect crystal, and the semilocal search for the defect's structures."]}}